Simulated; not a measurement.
{"formula": "CaMgGa", "space_group": "P-62m", "property": "plasma frequency and Fermi velocity", "method": {"name": "r²SCAN", "program": "The DFT code and BoltzTraP2 26.3.1", "known_error": "In our tests on 28 metals, its plasma frequencies missed the measured ones by 13% in the median and were mostly too high, most of all in the magnets Fe and FeSn, at 1.7 and 2.6 times the measured."}, "notes": ["BoltzTraP2 interpolated the bands from 1342 irreducible k-points. The sums over the Fermi surface are at 300 K, without spin–orbit coupling. The plasma frequency is Drude's, unscreened. All electrons are taken to have one mean free path λ, which isn't calculated. Correlations that make electrons heavier are left out."], "structure": {"cell": {"a": 7.679, "c": 4.271}, "sites": [["Ca", "3f", 0.4147, 0, 0], ["Mg", "3g", 0.7566, 0, 0.5], ["Ga", "1a", 0, 0, 0], ["Ga", "2d", "1/3", "2/3", 0.5]], "relaxed_in": "r²SCAN", "starting_structure": "a calculated one from the Alexandria database"}, "values": {"plasma_frequency_eV": 4.1, "rms_fermi_velocity_1e5_m_per_s": 5.15, "resistivity_times_mean_free_path_1e-16_ohm_m2": 16.1, "lowest_plasma_frequency_eV": 3.3, "highest_plasma_frequency_eV": 5.36, "resistivity_times_mean_free_path_along_best_axis_1e-16_ohm_m2": 10.6, "resistivity_times_mean_free_path_along_worst_axis_1e-16_ohm_m2": 21.9}, "ground_state": {"method": "r²SCAN", "program": "dft", "energy_above_hull_meV_per_atom": 0, "magnetic_order": "none"}, "notes_on_the_results": {"notes": ["The plasma frequency is 3.30 eV in the ab plane and 5.36 along c, with a root mean square of 4.10. On their own k-mesh, these sums have 0.59 states per eV and atom at the Fermi level.", "The resistivity times λ is 21.9 × 10⁻¹⁶ Ω m² in the ab plane and 10.6 along c, with a harmonic mean of 16.1."]}, "run_times": {"this_property": ["r²SCAN single point with band energies, 2 runs (9 atoms, 225 k-points): 19 s (bands at 42 k-points) and 29 s (bands at 96 k-points) on 4 vCPUs (AMD EPYC).", "r²SCAN single point with band energies, 7 runs (9 atoms, 225 k-points): from 17 s (bands at 320 k-points) to 48 s (bands at 1,342 k-points) on 16 vCPUs (AMD EPYC), summing to 2.9 min.", "BoltzTraP2, band interpolation and Boltzmann transport, 5 runs (9 atoms, 6 bands): from 5 s (96 irreducible k-points) to 17 s (1,342 irreducible k-points) on 4 vCPUs (Intel Xeon), summing to 41 s.", "Together these used 52 vCPU-minutes."]}}